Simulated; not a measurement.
{"formula": "SrAgF4", "space_group": "C2/m", "property": "lattice thermal conductivity", "of": {"temperature_K": 600}, "method": {"name": "the phonons' Boltzmann equation with three-phonon, four-phonon and isotope scattering but none by spins, and wave-like tunnelling between branches, on forces from r²SCAN", "program": "The DFT code, phono3py 4.13 and FourPhonon 1.3, with our own scripts for the force constants", "known_error": "In our tests near 300 K, some in PBEsol, crystals that were too anharmonic for this method or had imaginary modes came out at 0.3 to 4 times the measured value."}, "notes": ["The crystal is taken as perfectly ordered, and any mixing of its elements on one kind of site, as in a solid solution, would usually lower the conductivity, and greatly if their masses differ widely.", "Wavevectors q are in the reciprocal axes of the conventional cell.", "The remaining notes are on the crystal's structure and ground state.", "r²SCAN can choose the wrong magnetic order, or give one to a crystal that really has none."], "caution": "Some of these results are doubtful; see the notes after them.", "structure": {"cell": {"a": 5.868, "b": 5.796, "c": 5.549, "beta": 99.98}, "sites": [["Ag", "2a", 0, 0, 0], ["Sr", "2d", 0, 0.5, 0.5], ["F", "8j", 0.1891, 0.2379, 0.2428]], "relaxed_in": "r²SCAN", "starting_structure": "a calculated one from the Alexandria database"}, "values": {"conductivity_W_per_m_K": null}, "ground_state": {"method": "r²SCAN", "program": "dft", "energy_above_hull_meV_per_atom": 26, "magnetic_order": "antiferromagnetic"}, "notes_on_the_results": {"notes": ["Those differ slightly, which adds to the error of any difference between the runs, and can by itself fail a check.", "The conductivity isn't settled, since in displacements as large as thermal motion's at 600 K the cubic forces are 34.8% of the harmonic ones, and we trust force constants of the lattice at rest only up to 30%. The fitted force constants give no imaginary phonon.", "Its phonons' widths are on average 10.0% of their frequencies, where we trust this perturbation theory only up to 8%. The solution itself came to 1.61 W/(m K), as a mean over directions. That and the figures below may be far off, and count as no values. In our tests, crystals that were too anharmonic mostly came out at 0.4 to 0.9 times their measured conductivities, but CuI at 4 times. The force constants were fitted to the forces in 118 randomly displaced supercells, with Born charges found by perturbation theory with PBEsol+U, on the crystal as relaxed in that, with a U of 5 eV on Ag.", "By direction, the solution came to 1.44 W/(m K) along a, 1.53 along b and 1.67 along c, and its principal values are 1.10, 1.53 and 2.20. The lowest lies 34° from a.", "The forces are those of the antiferromagnetic state that was calculated, at 0 K. Its spins then have less symmetry than the crystal, so the fit averages the force constants over their domains, and misses the harmonic forces by 1.6%. Heat that the spins carry is left out, and so is their scattering of phonons. That scattering would lower the lattice's part, above all where the spins are disordered. In our test at 300 K, MnF₂, MnO and MnTe, and NiO and Fe₂O₃ with a U, came out at 0.7 to 1.4 times their measured conductivities, but Cr₂O₃ at 3.4 times.", "The heat capacity is 2.60 MJ/(m³ K). In displacements as large as classical thermal motion's, the cubic forces are 35% of the harmonic ones. The strongest bonds set that figure, which says little of a loosely held atom. Over all the modes, most of which carry little heat, the phonons' widths are on average 10.0% of their frequencies. Four-phonon collisions make 26% of the scattering of those that carry the heat.", "Half of the heat is carried by phonons below 48 cm⁻¹, and nine tenths below 217, in a spectrum that reaches 469. Half is carried by free paths of over 7.5 nm, in modes that hold 1.1% of the heat capacity. Half is carried by phonons that are faster than 2.2 km/s, and half by those that live longer than 3.3 ps. These medians follow whichever modes still carry the heat, so more scattering can raise them. Those figures are of the mean over directions. In the worst one, half of the heat is carried by modes that hold 0.52% of the heat capacity, and the carriers' velocities have a median component that way of 1.3 km/s, and their lifetimes a median of 4.3 ps. In the best, those are 0.92%, 1.8 km/s and 2.5 ps.", "By frequency, in steps of 50 cm⁻¹ from zero, the shares of the heat are 53, 23, 8, 5, 4 and 2%, with 5% above 300. By branch, counted from the lowest at each wavevector, the first 6 carry 23, 31, 20, 4, 4 and 3%, and the other 12 together 16%.", "These are the 8 modes with the largest shares of the heat on this mesh of 2,178 wavevectors, each with its number of equivalent wavevectors, its frequency, speed and lifetime, and their joint share: branch 3 at q = (0, 0, 1/11), ×2, 26 cm⁻¹, 4.8 km/s, 20 ps, 2.6%; branch 2 at q = (0, 1/11, 1/11), ×4, 20 cm⁻¹, 2.7 km/s, 28 ps, 2.0%; branch 1 at q = (1/9, 1/11, 0), ×4, 18 cm⁻¹, 2.2 km/s, 28 ps, 1.4%; branch 3 at q = (0, 1/11, 0), ×2, 22 cm⁻¹, 4.1 km/s, 16 ps, 1.4%; branch 2 at q = (1/9, 1/11, 0), ×4, 22 cm⁻¹, 2.7 km/s, 19 ps, 1.4%; branch 2 at q = (1/9, 1/11, −1/11), ×4, 21 cm⁻¹, 2.3 km/s, 27 ps, 1.4%; branch 2 at q = (1/9, 0, −1/11), ×2, 17 cm⁻¹, 2.2 km/s, 46 ps, 1.3%; branch 3 at q = (1/9, 0, 0), ×2, 28 cm⁻¹, 4.5 km/s, 9.4 ps, 1.3%. The modes nearest Γ also stand for the longer waves that the mesh misses, so their shares, and those of the lowest frequencies, depend on the mesh. The four-phonon rates are sampled at random, so the lifetime and share of a mode that is scattered mostly that way can be far off.", "It would be 32% higher without four-phonon scattering, the same with one isotope of each element, and the same by relaxation times, which treat every collision as resisting the flow. Tunnelling between modes gives 21% of it, or 0.34 W/(m K), which is left out of the shares of the heat above. Our own correction for the longest sound waves, which phono3py's mesh samples poorly, gives 8% of the conductivity. In grains of 100 nm, whose walls scatter every phonon, it is 1.40 W/(m K), or 87% as much. That includes 0.34 W/(m K) of tunnelling, which was calculated again with the walls' scattering added to the modes' widths. Of the heat in those grains, tunnelling aside, half is carried below 55 cm⁻¹ and nine tenths below 235, and the lowest three branches carry 69%. With tunnelling, the conductivity within such a grain is 1.25 W/(m K) along a, 1.33 along b and 1.45 along c. Tunnelling isn't calculated again for the mean values without four-phonon scattering and with one isotope of each element, but is held at 0.34 W/(m K).", "By the fitted force constants, the lowest optical mode at Γ is 97 cm⁻¹, moving the atoms mostly along a, with 58% of its kinetic energy on Ag, 31% on Sr and 10% on F; and the lowest mode of the waves that double the cell, at the zone-boundary point q = (1, 0, 0), is 29 cm⁻¹, moving the atoms mostly along b, with 55% of its kinetic energy on Ag and 44% on F. Under 40 cm⁻¹ the fit can be off by tens of cm⁻¹, and can hide a weak instability. A mode can be low because its atoms are heavy, so these shares needn't show which atom is held most loosely.", "At 600 K its phonons are strongly damped. Heat then also shifts their frequencies, which is left out, and can change the value by a third or more.", "A separate calculation of its harmonic spectrum, by frozen waves, found no imaginary mode at its own wavevectors.", "The remaining notes are on the crystal's structure and ground state.", "The crystal lies 26 meV per atom above another structure of this formula, one built by analogy with a form of SrCuF₄, in space group I4/mcm.", "Without a U, the gap in r²SCAN of a compound with moments on an open d shell can be several times too narrow."]}, "run_times": {"this_property": ["Drawing of randomly displaced supercells: 2 s on 4 vCPUs (AMD EPYC).", "r²SCAN single point, 121 runs (spin-polarised): from 8 s (36 atoms, 8 k-points) to 49 s (60 atoms, 3×3×3 k-mesh) on 16 vCPUs (AMD EPYC), summing to 36 min.", "r²SCAN single point (60 atoms, 8 k-points, spin-polarised): 81 s on 16 vCPUs (AMD EPYC).", "PBEsol+U single point, 4 runs (12 atoms, spin-polarised): from 6 s (30 k-points, light settings) to 14 s (60 k-points) on 4 vCPUs (AMD EPYC), summing to 43 s.", "PBEsol+U single point (12 atoms, 216 k-points, spin-polarised): 12 s on 16 vCPUs (AMD EPYC).", "PBEsol+U search for the lowest filling of the orbitals, 2 runs (12 atoms, 18 k-points, spin-polarised, light settings): 5 to 6 s each on 4 vCPUs (AMD EPYC).", "PBEsol+U relaxation (12 atoms, 60 k-points, spin-polarised, 5 steps): 9 s on 16 vCPUs (AMD EPYC).", "PBEsol+U single point with band energies, 2 runs (12 atoms, 216 k-points, spin-polarised): 13 s (bands at 62 k-points) and 25 s (bands at 194 k-points) on 16 vCPUs (AMD EPYC).", "PBEsol+U DFPT permittivity and Born charges with their ground state (12 atoms, 96 k-points, further k-points of its own for the field's response, spin-polarised): 30 s on 16 vCPUs (AMD EPYC).", "phono3py and FourPhonon, phonon Boltzmann transport with three-phonon scattering and randomly sampled four-phonon processes, after a fit of force constants to given forces (6 atoms, 2,178 three-phonon q-points): 7.6 min on 16 vCPUs (Intel Xeon).", "Together these used 13 vCPU-hours."]}}